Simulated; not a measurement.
{"formula": "Lu3PSe2", "space_group": "P-3m1", "property": "relaxed structure and formation energy", "method": {"name": "r²SCAN", "program": "dft", "known_error": "On compounds other than oxides and halides in our tests, it missed measured formation enthalpies by 0.06 eV per atom and volumes by 1.6% on average. Its competing phases and elements may have used any of our builds. Put on one zero, their energies agreed within 0.13 meV per atom in nine of ten, but about one magnetic run in fifty ended in another state."}, "notes": ["A learned potential took the relaxation's first steps, and DFT finished it. No distortion of lower symmetry was looked for, except any that an order of spins or orbitals brings, so the crystal may be unstable against one.", "The hull is built from a list of measured and predicted phases of these elements, in the same method. Most of those were relaxed by a learned potential and then loosely by DFT, which in a few left the potential's cell as it was.", "The states at the Fermi level are averaged over about 0.1 eV.", "A label such as Lu1 counts that element's sites, in the structure's order.", "The formation energy is relative to hcp Lu (ferromagnetic in r²SCAN, unlike the real metal; the moments lower that metal by about 25 meV per Lu atom), black P (measured enthalpies usually start from red P or else from white P, which lies higher) and trigonal Se."], "values": {"formation_energy_eV_per_atom": -1.852, "energy_above_hull_meV_per_atom": 27, "cohesive_energy_eV_per_atom": 5.42, "band_gap_eV": 0.0, "states_at_fermi_level_per_eV_per_atom": 0.34, "unenhanced_sommerfeld_coefficient_mJ_per_K2_per_mol_of_atoms": 0.81, "density_g_per_cm3": 9.08, "volume_Å3_per_atom": 21.75, "magnetic_order": "none", "dimensions_of_bonding": 3, "is_polar": false, "nearest_neighbours_Å": {"Lu–P": 2.69, "Lu–Se": 2.8}, "neighbours": {"Lu1": "6 Se at 2.80 Å [LuSe₆ octahedron]", "Lu2": "3 P at 2.69 Å and 3 Se at 2.88 Å [LuP₃Se₃ octahedron, angles 86 to 94°]", "P": "6 Lu at 2.69 Å", "Se": "6 Lu (3 at 2.80 and 3 at 2.88 Å)"}, "shortest_distances_of_other_pairs_Å": {"Lu–Lu": 3.68}, "lowest_mixture_of_other_formulas": [{"formula": "Lu4PSe3", "space_group": "Cmmm", "share_of_atoms": 0.667, "formation_energy_eV_per_atom": -1.856, "structure_is_by_analogy": true}, {"formula": "Lu2PSe", "space_group": "R-3m", "share_of_atoms": 0.333, "formation_energy_eV_per_atom": -1.903, "structure_is_by_analogy": true}], "energy_above_that_mixture_meV_per_atom": 19}, "structure": {"cell": {"a": 3.934, "c": 9.738}, "sites": [["Lu", "1a", 0, 0, 0], ["Lu", "2d", "1/3", "2/3", 0.351], ["P", "1b", 0, 0, 0.5], ["Se", "2d", "1/3", "2/3", 0.8315]], "relaxed_in": "r²SCAN", "before_relaxation": {"source": "a calculated one from the Open Quantum Materials Database", "space_group": "P-3m1", "cell": {"a": 3.955, "c": 9.778}, "sites": [["Lu", "1a", 0, 0, 0], ["Lu", "2d", "1/3", "2/3", 0.3515], ["P", "1b", 0, 0, 0.5], ["Se", "2d", "1/3", "2/3", 0.8309]]}}, "notes_on_the_results": {"notes": ["Through its 6 Se, Lu1 shares edges with 12 Lu, and corners with 6 Lu (Lu–Se–Lu 178°). Through its 3 P and 3 Se, Lu2 shares edges with 12 Lu, and corners with 6 Lu (Lu–P/Se–Lu 178 to 180°).", "The crystal lies 27 meV per atom above another structure of this formula, one built by analogy with a form of Sc₃PSe₂, in space group C2/m. That structure has a formation energy of −1.879 eV per atom and 21.8 Å³ per atom, and is listed with 12 atoms in its primitive cell. On its own mesh of k-points, that structure's gap is zero in r²SCAN.", "The relaxed crystal is itself among the listed phases, one from OQMD.", "No lower state came from starting with parallel or opposed spins."]}, "run_times": {"relaxation_and_ground_state": ["The learned potential PET-MAD, first guess at the structure, which DFT may not use (6 atoms): 13 s on 4 vCPUs (AMD EPYC).", "r²SCAN single point, 11 runs: from 5 s (6 atoms, 300 k-points, light settings) to 44 s (12 atoms, 200 k-points, spin-polarised, light settings) on 4 vCPUs, summing to 2.4 min.", "r²SCAN relaxation (6 atoms, 400 k-points, 4 steps): 13 s on 4 vCPUs (Intel Xeon 6975P-C).", "r²SCAN single point with band energies (6 atoms, 400 k-points, bands at 235 k-points): 17 s on 4 vCPUs (Intel Xeon 6975P-C).", "Together these used 12 vCPU-minutes."]}}